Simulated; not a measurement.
{"formula": "ReGaSi", "space_group": "P4/nmm", "property": "large polarons", "method": {"name": "r²SCAN, by Fröhlich's model and Feynman's solution of it, from the band masses, the Born charges and the vibrations at Γ", "program": "dft", "known_error": "In our tests on six simple semiconductors and halides, the electrons' coupling lay within 20% of the value that follows from measurements in five (listed by Devreese, arXiv:cond-mat/0004497) and was half of it in CuCl (whose measured phonon we took from memory), and holes, edges of d or f bands and compounds of Pb, Bi or Po weren't tested."}, "notes": ["Spin–orbit coupling is left out. Where an edge is made of the levels of Re, other than s levels, it can change that carrier's mass severalfold, and the other values change with the mass.", "Masses are in electron masses, at the polar phonons' energy from each band edge, and α is the Fröhlich coupling. The model leaves out short-range forces, which can trap a carrier whatever its α.", "Here k is in the reciprocal vectors of the cell that is given.", "The remaining notes are on the crystal's structure and ground state.", "In an intermetallic compound, boride, carbide or silicide of a transition metal, the gap in r²SCAN can be too wide as well as too narrow."], "caution": "Some of these results are doubtful; see the notes after them.", "values": {"electron_frohlich_coupling": 0.403, "electron_polaron_binding_meV": 15, "electron_polaron_mass_m_e": 0.55, "hole_frohlich_coupling": null, "hole_polaron_binding_meV": null, "hole_polaron_mass_m_e": null, "mean_longitudinal_polar_phonon_meV": 38}, "structure": {"origin_choice": 2, "cell": {"a": 3.189, "c": 8.026}, "sites": [["Re", "2c", 0.25, 0.25, 0.2299], ["Ga", "2c", 0.25, 0.25, 0.5858], ["Si", "2c", 0.25, 0.25, 0.9151]], "relaxed_in": "r²SCAN", "starting_structure": "a calculated one from the Materials Cloud three-dimensional crystals database, as copied in the data set Massive Atomic Diversity"}, "ground_state": {"method": "r²SCAN", "program": "dft", "energy_above_hull_meV_per_atom": 0, "magnetic_order": "none"}, "notes_on_the_results": {"notes": ["ε∞ is 19.51 and ε₀ is 44.1, and 1/ε∞ − 1/ε₀, as a mean over directions, is 0.0285. The longitudinal polar modes that screen most lie between 19 and 58 meV.", "Electrons, at a point near k = (0.21, 0, 0): the conductivity mass is 0.52, and α uses ⟨√m⟩² = 0.53. Summed over the polar modes, α is 0.40, and with a mean phonon of 38 meV the length √(ħ/2mω) is 13.8 Å. The polaron is bound by 15.3 meV, and its mass is 0.55.", "Holes, at Γ: by our interpolation, one of their bands is flat, or curves the other way, in some direction, so no mass is given, and the model isn't applied.", "Each band within 0.12 eV of an edge is calculated out to 0.4 Å⁻¹ from it, and interpolated smoothly between the calculated directions. The conductivity mass is from the carriers' mean squared speed in those bands, by Boltzmann's weights. Their kT is set to two fifths of the phonons' energy, so that a parabolic band's current would be carried at that energy.", "For the coupling and the range of masses, a band is taken as a parabola in each direction, which understates α and the polaron's mass where it flattens further out. Where it doesn't reach the phonons' energy, the parabola is fitted where it comes nearest to that, and is rough. In the coupling, a split-off band counts by its Boltzmann factor at 300 K, or is left out if it's over 0.04 eV away and flat in some direction. A polaron's mass is the conductivity mass times the factor that Feynman's whole solution gives for the ellipsoid that best fits its band.", "With so narrow a calculated gap, ε∞ and a light band's mass can be far off, and the polarons' values with them."]}, "run_times": {"this_property": ["r²SCAN DFPT Γ-point phonons, permittivity and Born charges with their ground state (6 atoms, 256 k-points, further k-points of its own for the field's response): 23 s on 16 vCPUs (Intel Xeon).", "r²SCAN single point with band energies, 3 runs (6 atoms, 256 k-points): from 3 s (bands at 1 k-point) to 5 s (bands at 99 k-points) on 4 vCPUs (AMD EPYC), summing to 12 s.", "r²SCAN single point with band energies (6 atoms, 256 k-points, bands at 169 k-points): 10 s on 4 vCPUs (Intel Xeon).", "Together these used 7.6 vCPU-minutes."]}}